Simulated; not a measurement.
{"formula": "C26H30N8O6S2", "space_group": "P-1", "property": "electric field gradients and quadrupole couplings", "method": {"name": "r²SCAN+rVV10", "program": "dft", "known_error": "In our tests on 74 crystals, 83 quadrupole couplings of various elements lay typically 10% from the measured ones, and within 25% four times in five, though small ones can be far off."}, "notes": ["The gradients are for atoms at rest. Vzz is the tensor's principal value of largest size. A coupling is the size of eQVzz/h, for the isotope's tabulated quadrupole moment Q (Stone, IAEA, INDC(NDS)-0833, 2021). A site's number counts its element's sites in the structure's order.", "Our tests had no ²H, and no ¹⁴N in a molecule. Where water or a CH₃, NH₃ or NH₄ group turns, a measured coupling is an average, and can be far smaller.", "The remaining notes are on the crystal's structure and ground state.", "In a crystal of molecules, the gap in r²SCAN+rVV10 was typically 35 to 45% narrower than by G₀W₀ in our tests."], "values": {"sites": {"C1": {"Vzz_1e21_V_per_m2": 3.02, "asymmetry": 0.12}, "C2": {"Vzz_1e21_V_per_m2": 2.73, "asymmetry": 0.39}, "C3": {"Vzz_1e21_V_per_m2": 2.83, "asymmetry": 0.04}, "C4": {"Vzz_1e21_V_per_m2": 2.84, "asymmetry": 0.13}, "C5": {"Vzz_1e21_V_per_m2": 3.04, "asymmetry": 0.19}, "C6": {"Vzz_1e21_V_per_m2": 2.93, "asymmetry": 0.17}, "C7": {"Vzz_1e21_V_per_m2": 3.37, "asymmetry": 0.06}, "C8": {"Vzz_1e21_V_per_m2": 2.88, "asymmetry": 0.1}, "C9": {"Vzz_1e21_V_per_m2": 3.08, "asymmetry": 0.11}, "C10": {"Vzz_1e21_V_per_m2": -2.23, "asymmetry": 0.48}, "C11": {"Vzz_1e21_V_per_m2": -2.55, "asymmetry": 0.71}, "C12": {"Vzz_1e21_V_per_m2": 3.2, "asymmetry": 0.16}, "C13": {"Vzz_1e21_V_per_m2": 3.03, "asymmetry": 0.19}, "H1": {"Vzz_1e21_V_per_m2": 2.86, "asymmetry": 0.05, "isotope": "2H", "quadrupole_coupling_size_MHz": 0.198, "highest_NQR_line_MHz": 0.151}, "H2": {"Vzz_1e21_V_per_m2": 3.27, "asymmetry": 0.2, "isotope": "2H", "quadrupole_coupling_size_MHz": 0.226, "highest_NQR_line_MHz": 0.18}, "H3": {"Vzz_1e21_V_per_m2": 2.81, "asymmetry": 0.05, "isotope": "2H", "quadrupole_coupling_size_MHz": 0.194, "highest_NQR_line_MHz": 0.148}, "H4": {"Vzz_1e21_V_per_m2": 2.87, "asymmetry": 0.06, "isotope": "2H", "quadrupole_coupling_size_MHz": 0.199, "highest_NQR_line_MHz": 0.152}, "H5": {"Vzz_1e21_V_per_m2": 3.24, "asymmetry": 0.19, "isotope": "2H", "quadrupole_coupling_size_MHz": 0.224, "highest_NQR_line_MHz": 0.179}, "H6": {"Vzz_1e21_V_per_m2": 2.9, "asymmetry": 0.07, "isotope": "2H", "quadrupole_coupling_size_MHz": 0.2, "highest_NQR_line_MHz": 0.154}, "H7": {"Vzz_1e21_V_per_m2": 3.32, "asymmetry": 0.19, "isotope": "2H", "quadrupole_coupling_size_MHz": 0.23, "highest_NQR_line_MHz": 0.183}, "H8": {"Vzz_1e21_V_per_m2": 3.17, "asymmetry": 0.22, "isotope": "2H", "quadrupole_coupling_size_MHz": 0.219, "highest_NQR_line_MHz": 0.176}, "H9": {"Vzz_1e21_V_per_m2": 2.9, "asymmetry": 0.07, "isotope": "2H", "quadrupole_coupling_size_MHz": 0.2, "highest_NQR_line_MHz": 0.154}, "H10": {"Vzz_1e21_V_per_m2": 3.1, "asymmetry": 0.21, "isotope": "2H", "quadrupole_coupling_size_MHz": 0.215, "highest_NQR_line_MHz": 0.172}, "H11": {"Vzz_1e21_V_per_m2": 2.84, "asymmetry": 0.03, "isotope": "2H", "quadrupole_coupling_size_MHz": 0.196, "highest_NQR_line_MHz": 0.149}, "H12": {"Vzz_1e21_V_per_m2": 3.59, "asymmetry": 0.17, "isotope": "2H", "quadrupole_coupling_size_MHz": 0.248, "highest_NQR_line_MHz": 0.197}, "H13": {"Vzz_1e21_V_per_m2": 2.91, "asymmetry": 0.07, "isotope": "2H", "quadrupole_coupling_size_MHz": 0.201, "highest_NQR_line_MHz": 0.155}, "H14": {"Vzz_1e21_V_per_m2": 2.83, "asymmetry": 0.07, "isotope": "2H", "quadrupole_coupling_size_MHz": 0.196, "highest_NQR_line_MHz": 0.15}, "H15": {"Vzz_1e21_V_per_m2": 2.89, "asymmetry": 0.05, "isotope": "2H", "quadrupole_coupling_size_MHz": 0.199, "highest_NQR_line_MHz": 0.152}, "O1": {"Vzz_1e21_V_per_m2": 12.3, "asymmetry": 0.09, "isotope": "17O", "quadrupole_coupling_size_MHz": 7.64, "highest_NQR_line_MHz": 2.29}, "O2": {"Vzz_1e21_V_per_m2": 12.5, "asymmetry": 0.06, "isotope": "17O", "quadrupole_coupling_size_MHz": 7.75, "highest_NQR_line_MHz": 2.32}, "O3": {"Vzz_1e21_V_per_m2": 12.1, "asymmetry": 0.06, "isotope": "17O", "quadrupole_coupling_size_MHz": 7.46, "highest_NQR_line_MHz": 2.24}, "N1": {"Vzz_1e21_V_per_m2": -7.61, "asymmetry": 0.43, "Vzz_axis": "at 83° to the line to its nearest atom, an H", "isotope": "14N", "quadrupole_coupling_size_MHz": 3.76, "highest_NQR_line_MHz": 3.23}, "N2": {"Vzz_1e21_V_per_m2": -7.78, "asymmetry": 0.39, "Vzz_axis": "at 88° to the line to its nearest atom, an H", "isotope": "14N", "quadrupole_coupling_size_MHz": 3.85, "highest_NQR_line_MHz": 3.26}, "N3": {"Vzz_1e21_V_per_m2": -8.22, "asymmetry": 0.36, "Vzz_axis": "at 82° to the line to its nearest atom, an H", "isotope": "14N", "quadrupole_coupling_size_MHz": 4.06, "highest_NQR_line_MHz": 3.41}, "N4": {"Vzz_1e21_V_per_m2": -10.9, "asymmetry": 0.36, "Vzz_axis": "at 58° to its shortest bond (to N)", "isotope": "14N", "quadrupole_coupling_size_MHz": 5.37, "highest_NQR_line_MHz": 4.51}, "S": {"Vzz_1e21_V_per_m2": -1.54, "asymmetry": 0.39, "isotope": "33S", "quadrupole_coupling_size_MHz": 2.59, "highest_NQR_line_MHz": 1.33}}}, "structure": {"cell": {"a": 6.063, "b": 7.168, "c": 15.675, "alpha": 93.27, "beta": 95.19, "gamma": 95.9}, "sites": [["C", "2i", 0.0053, 0.0654, 0.1976], ["C", "2i", 0.0407, 0.9713, 0.9586], ["C", "2i", 0.0574, 0.7548, 0.5822], ["C", "2i", 0.0808, 0.0085, 0.1203], ["C", "2i", 0.159, 0.5781, 0.2141], ["C", "2i", 0.1956, 0.8571, 0.8013], ["C", "2i", 0.1875, 0.517, 0.1305], ["C", "2i", 0.2435, 0.8943, 0.9559], ["C", "2i", 0.3199, 0.8386, 0.8786], ["C", "2i", 0.3377, 0.6767, 0.2649], ["C", "2i", 0.3939, 0.5549, 0.0985], ["C", "2i", 0.4264, 0.3454, 0.8496], ["C", "2i", 0.4546, 0.2858, 0.7664], ["H", "2i", -0.0007, 0.5506, 0.2394], ["H", "2i", 0.0552, 0.0385, 0.5816], ["H", "2i", 0.0511, 0.4401, 0.0892], ["H", "2i", 0.1055, 0.049, 0.257], ["H", "2i", 0.1118, 0.4812, 0.5895], ["H", "2i", 0.2373, 0.9478, 0.1224], ["H", "2i", 0.24, 0.4103, 0.4202], ["H", "2i", 0.2509, 0.1678, 0.4051], ["H", "2i", 0.2565, 0.8128, 0.7413], ["H", "2i", 0.3178, 0.9614, 0.5884], ["H", "2i", 0.2684, 0.3144, 0.8758], ["H", "2i", 0.3283, 0.6265, 0.5551], ["H", "2i", 0.3452, 0.8775, 0.0146], ["H", "2i", 0.317, 0.2084, 0.7259], ["H", "2i", 0.4782, 0.781, 0.8788], ["O", "2i", 0.0672, 0.733, 0.381], ["O", "2i", 0.3924, 0.96, 0.3778], ["O", "2i", 0.4376, 0.6496, 0.4282], ["N", "2i", 0.1496, 0.9299, 0.5772], ["N", "2i", 0.1601, 0.2783, 0.4119], ["N", "2i", 0.1846, 0.6132, 0.5833], ["N", "2i", 0.405, 0.4864, 0.0131], ["S", "2i", 0.3061, 0.7602, 0.3711]], "relaxed_in": "r²SCAN+rVV10", "starting_structure": "a measured one from the Crystallography Open Database"}, "ground_state": {"method": "r²SCAN+rVV10", "program": "dft", "energy_above_hull_meV_per_atom": 179, "magnetic_order": "none"}, "notes_on_the_results": {"notes": ["By Löwdin's projections, N2's p orbital along the axis of Vzz holds 1.67 electrons, and the two across it 1.29 each on average; N3's p orbital along the axis of Vzz holds 1.69 electrons, and the two across it 1.28 each on average; N4's p orbital along the axis of Vzz holds 1.56 electrons, and the two across it 1.06 each on average. These counts move charge from anions to cations, so they compare only between sites with like neighbours, and to about 0.03 electron. In our tests such counts followed large changes of a gradient, but not always those of about 10%."]}, "run_times": {"this_property": ["r²SCAN+rVV10 single point with electric field gradients (72 atoms, 60 k-points): 32 s on 16 vCPUs (AMD EPYC).", "r²SCAN+rVV10 single point (72 atoms, 60 k-points): 37 s on 16 vCPUs (AMD EPYC).", "Together these used 18 vCPU-minutes."]}}